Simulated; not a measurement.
{"series": "CH3* → CH2* + H* on NiAl(110)", "what_changes": "the layer that covers the face", "about": "These values are gathered from the members' own records, and the series may have further members that aren't given here. A pair of members is compared in the methods that have both. The methods disagree on it if two put it in opposite orders, each by more than any stated margin, and it's otherwise too close to tell if one is within that margin. Signs are counted likewise. A percentage is null where the mean size is within the margin. Agreement between methods doesn't show that they're right.", "quantities": [{"quantity": "the top above the reactants, in eV", "methods_and_checks": ["Plane-wave PAW DFT. rev-vdW-DF2 made the structures and vibrations, from starts that learned potentials proposed, and r²SCAN+rVV10, optB88-vdW and RPBE are single points on those structures. optB88-vdW is close kin to rev-vdW-DF2, so their agreement shows little. RPBE has no dispersion, so it binds large fragments too weakly, to the slab and to each other. A star marks what is adsorbed. Energies are electronic, with no zero-point energy unless they say so. PET-MAD ran with D3 dispersion. A covered cell keeps its whole layer, and no barrier to getting through that is counted. Against 15 barriers of small molecules on Ru, Rh, Ir and NiAl, derived from measurements (three are those of functionals that match molecular beams, one of them RPBE), the mean absolute error was 0.41 eV (46% of the mean size) in rev-vdW-DF2, 0.50 (55%) in r²SCAN+rVV10, 0.35 (39%) in optB88-vdW and 0.16 (18%) in RPBE. On average rev-vdW-DF2 put the 7 from the gas 0.56 eV (77%) too low, the 5 splittings on the surface 0.29 eV (31%) too low and the 3 recombinations 0.28 eV (22%) too high. In rev-vdW-DF2, 29 differences between them of over 0.2 eV (0.87 on average) were 58% off, and 86% had the right sign. So rev-vdW-DF2 missed our pass mark (0.2 eV and 25%, with differences under 50% off and 85% right in sign). RPBE met it. Trends between faces are barely tested. No measured case had a halogen, a precursor or a large ligand, or was on Mo or a silicide. That check is of clean faces. Among spectators only two values were checked, water's binding among O on Ru and CO's barrier to burning among O on Rh (with 0.44 of a layer, against the measured 0.5), and the mean absolute error was 0.18 eV (20% of the mean size) in rev-vdW-DF2, 0.33 (37%) in r²SCAN+rVV10, 0.18 (21%) in optB88-vdW and 0.27 (30%) in RPBE. These are too few for a pass."], "members": [{"member": "none", "rev-vdW-DF2": 0.87, "r²SCAN+rVV10": 0.89, "optB88-vdW": 0.92, "RPBE": 0.96}, {"member": "CH3*, 5 in the cell, or 5.3 a nm²", "rev-vdW-DF2": 0.88, "r²SCAN+rVV10": 0.85, "optB88-vdW": 0.95, "RPBE": 1.03}, {"member": "CH3*, 8 in the cell, or 8.5 a nm²", "note": "Its own record lists doubts. ", "rev-vdW-DF2": 0.88, "r²SCAN+rVV10": 0.89, "optB88-vdW": 0.93, "RPBE": 0.96}], "agreement": {"margin": 0.05, "all methods but RPBE": {"on_each_member's_sign": {"agree": 3, "disagree": 0}, "on_each_pair's_order": {"agree": 0, "disagree": 0, "too_close_to_tell": 3}}, "all methods": {"on_each_member's_sign": {"agree": 3, "disagree": 0}, "on_each_pair's_order": {"agree": 0, "disagree": 0, "too_close_to_tell": 3}}, "r²SCAN+rVV10 against rev-vdW-DF2": {"on_each_member's_sign": {"agree": 3, "disagree": 0}, "on_each_pair's_order": {"agree": 0, "disagree": 0, "too_close_to_tell": 3}, "mean_difference": 0.0, "mean_absolute_difference_as_percent_of_the_mean_size": 2.3, "mean_absolute_difference_in_changes_between_members_as_percent_of_their_mean_size": null}, "optB88-vdW against rev-vdW-DF2": {"on_each_member's_sign": {"agree": 3, "disagree": 0}, "on_each_pair's_order": {"agree": 0, "disagree": 0, "too_close_to_tell": 3}, "mean_difference": 0.0567, "mean_absolute_difference_as_percent_of_the_mean_size": 6.5, "mean_absolute_difference_in_changes_between_members_as_percent_of_their_mean_size": null}, "RPBE against rev-vdW-DF2": {"on_each_member's_sign": {"agree": 3, "disagree": 0}, "on_each_pair's_order": {"agree": 0, "disagree": 0, "too_close_to_tell": 3}, "mean_difference": 0.107, "mean_absolute_difference_as_percent_of_the_mean_size": 12.2, "mean_absolute_difference_in_changes_between_members_as_percent_of_their_mean_size": null}}}]}